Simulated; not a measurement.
{"formula": "ZrO2", "space_group": "Pbca", "property": "point defect", "of": {"defect": "S on O's site", "site": ["O", "8c", 0.1277, 0.7104, 0.3742]}, "method": {"name": "r²SCAN supercell at one k-point, searched from several starting structures in PBEsol, corrected for its size, and set against HSE06's band edges", "program": "VASP 6.6.1, with our DFT code for the band edges and the permittivity, and pydefect 0.10.1 for the correction"}, "notes": ["The remaining notes are on the crystal's structure and ground state.", "The gap in r²SCAN is typically 20 to 30% too narrow, by our tests."], "values": {"host_band_gap_eV": 5.38, "stable_charges": [4, 2, 0], "further_charges_may_be_stable": true, "transition_levels": [{"charges": "+4/+2", "above_valence_band_eV": 1.62, "below_conduction_band_eV": 3.76}, {"charges": "+2/0", "above_valence_band_eV": 1.9, "below_conduction_band_eV": 3.48}], "formation_energy_with_fermi_level_at_valence_band_top_eV": {"+4": -4.95, "+3": -2.62, "+2": -1.7, "+1": 0.48, "0": 2.1}, "formation_energy_with_fermi_level_in_mid_gap_eV": 2.1, "growth_for_these_energies": {"favours_the_defect": "most", "chemical_potentials_from_elements_at_0_K_eV": {"S": 0.0, "O": -2.79}, "in_equilibrium_with": ["solid ZrOS from the Materials Project"]}, "capture_of_a_carrier": {"charge_before": 2, "captures": "electron", "zero_phonon_line_eV": 3.2, "relaxation_energy_eV": 2.07, "mean_phonon_energy_meV": 50, "huang_rhys_factor": 41.4, "classical_barrier_to_nonradiative_capture_eV": 0.15, "emission_peak_if_radiative_eV": 1.13, "emission_width_at_300_K_eV": 0.88}}, "structure": {"cell": {"a": 5.099, "b": 10.092, "c": 5.27}, "sites": [["Zr", "8c", 0.247, 0.1156, 0.0342], ["O", "8c", 0.0021, 0.0222, 0.7388], ["O", "8c", 0.1277, 0.7104, 0.3742]], "relaxed_in": "r²SCAN", "starting_structure": "a calculated one from the Materials Project"}, "ground_state": {"method": "r²SCAN", "program": "our DFT code", "energy_above_hull_meV_per_atom": 13, "magnetic_order": "none"}, "notes_on_the_results": {"notes": ["Charges from +4 to −2 were calculated, in a supercell of 96 atoms whose images lie 10.5 Å apart. There, at one mean-value k-point, away from Γ, VASP relaxed 24 defect structures with PBEsol, and then, with r²SCAN, the best at each charge that the defect held. A relaxation stops, often at its first step in the second functional, once it is predicted to gain under 4 meV more in the first or 8 meV in the second, and that gain is counted. One that runs out of steps may have up to 50 meV left. The size correction (after Kumagai and Oba) uses a static permittivity of 22 to 28 by axis. Of two sites it is on the one that is lowest at a charge of 0, by 0.80 eV in PBEsol. Its other charges were started only there, and on another site its levels may differ.", "Aligned by the mean electrostatic potential, HSE06's valence-band top lies 0.73 eV below r²SCAN's, and its conduction-band bottom 0.37 eV above r²SCAN's, whose gap is 4.27 eV with the supercell's settings. Unless it is said below, a deep level stays put while those edges move, so its depth changes by that edge's shift.", "The level (+4/+2) takes more than one electron at once (negative U), and there the charge +3 lies 0.70 eV higher. The level (+2/0) takes more than one electron at once (negative U), and there the charge +1 lies 0.28 eV higher.", "At a charge of 0, it has 3 Zr at 2.38 to 2.52 Å and 5 O at 2.63 to 2.88 Å, where O had 3 Zr at 2.05 to 2.19 Å and 5 O at 2.54 to 2.98 Å, and lies 0.4 Å off the site. At a charge of +2, it has 1 O at 1.71 Å, where O had 3 Zr at 2.05 to 2.19 Å (of which 3 Zr are now 2.39 to 2.89 Å away), and lies 0.7 Å off the site. At a charge of +4, it has 2 O at 1.59 Å, where O had 3 Zr at 2.05 to 2.19 Å (of which 3 Zr are now 2.43 to 3.62 Å away), and lies 1.3 Å off the site, and one Zr atom has moved 0.7 Å away from the defect's site.", "At a charge of +2 the defect can capture an electron from the conduction-band bottom, which frees 3.20 eV. The atoms then move, by 4.4 amu^½ Å in mass-weighted distance, and give 2.07 eV to phonons, so the emission peaks at 1.13 eV. Of that relaxation, 0.28 eV is the correction for the cell's size, mostly for the ions' polarisation beyond it. The motion and its forces are only those within the cell. By the forces that set off that motion, the phonons' mean energy is 50 meV, and so the Huang–Rhys factor is 41. That makes the band 0.76 eV wide at half its height in the cold, and 0.88 eV at 300 K. The two states' parabolas cross 0.15 eV up, which is the classical barrier to capture without light. Any error in HSE06's gap passes into these energies. This capture is at the level (+2/+1), 2.18 eV above the valence-band top and 3.20 eV below the conduction-band bottom. That isn't among the levels above, since the state at a charge of +1 misses being stable by 0.28 eV where it comes nearest. In that state, with one unpaired electron and 69% of the atoms' spin on one S and one O, it has 3 Zr at 2.38 to 2.53 Å and 4 O at 2.52 to 2.84 Å, where O had 3 Zr at 2.05 to 2.19 Å and 3 O at 2.54 to 2.98 Å, and lies 0.3 Å off the site. Stiff modes rule the phonons' mean energy, so the Huang–Rhys factor is a lower bound. In our tests in GaN, this method's emission peaks were 0.15 to 0.9 eV too low.", "O₂ is taken as no richer than at 1000 K and 1 bar, and all else is at 0 K. With the Fermi level less than 1.24 eV above the valence-band top its energy is below zero, so it would form until it had pushed the Fermi level back.", "The size correction reaches 1.5 eV, so the energy at a charge of +4 is less sure. No charge more positive than +4 was calculated, though it may reach one, so a level may be missing, and the formation energy too high. An electron that might trap itself beside it wasn't sought. Only the nearest neighbours are listed, so longer bonds may be left out. HSE06 often makes so wide a gap too narrow, by a few tenths of an eV or, in the widest, by over 2 eV, so levels may lie further from one edge or both than is given, and one just inside the true gap may be missed. The edges' error also passes into the formation energies of charged states, and of those with a shallow or localised carrier.", "The remaining notes are on the crystal's structure and ground state.", "The crystal lies 13 meV per atom above another structure of this formula, a measured one (COD 2300296) in space group P2_1/c."], "on_the_method": {"known_error": "This sort of defect wasn't checked systematically, but donors' levels deeper than 0.1 eV were 0.4 eV from measured ones on average, and anion vacancies' 0.6 eV; formation energies were 0.5 eV off for Schottky and Frenkel pairs, nearly all in halides, and a like calculation of neutral oxygen vacancies was 0.8 eV off."}}, "run_times": {"this_property": ["Our DFT code, r²SCAN single point (24 atoms, 48 k-points): 15 s on 4 vCPUs (AMD EPYC).", "Our DFT code, HSE06 single point with band energies (24 atoms, 18 k-points, bands at 3 k-points): 66 s on 16 vCPUs (AMD EPYC).", "Our DFT code, r²SCAN single point with band energies (24 atoms, 64 k-points, bands at 4 k-points): 18 s on 4 vCPUs (AMD EPYC).", "Our DFT code, r²SCAN DFPT Γ-point phonons, permittivity and Born charges with their ground state (24 atoms, 48 k-points, further k-points of its own for the field's response): 71 s on 16 vCPUs (AMD EPYC).", "pydefect, finite-size charge corrections, 26 runs: 2 to 3 s each on 4 vCPUs (AMD EPYC), summing to 54 s.", "Its runs, timed or not, include those on the perfect crystal, and any on an element, but not those behind its hull of competing phases."]}}